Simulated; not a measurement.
{"formula": "SbOBr", "space_group": "C2/m", "property": "band gap", "method": {"name": "HSE06, without phonons or spin–orbit coupling, but for the values that name the coupling", "program": "dft", "known_error": "In our tests on 31 oxides and halides of Zn, Cd, Ga, In, Ge, Sn or Sb, HSE06's gap was nearly always narrower than the measured one, by 0.55 eV on average."}, "notes": ["HSE06's band edges were sought on its k-mesh, at points where the ground state's bands lie at or near their edges, and where its own levels pointed to a narrower gap. So a place that symmetry doesn't fix is usually taken from those bands, and is only rough.", "The change that spin–orbit coupling makes to the gap is from HSE06 made self-consistent with it.", "Coordinates of k are in the reciprocal axes of the conventional cell."], "structure": {"cell": {"a": 10.613, "b": 3.694, "c": 7.43, "beta": 102.36}, "sites": [["Sb", "4i", 0.2117, 0, 0.309], ["O", "4i", 0.3321, 0, 0.5589], ["Br", "4i", 0.1043, 0, 0.7977]], "relaxed_in": "r²SCAN+rVV10", "starting_structure": "a calculated one from the Alexandria database"}, "values": {"band_gap_eV": 2.53, "gap_type": "indirect", "valence_top_at": "near k = (1, 0.07, −0.5)", "conduction_bottom_at": "near k = (0, 0.42, 0.5)", "least_direct_gap_eV": 2.87, "least_direct_gap_at": "near k = (1.03, 0, −0.41)", "band_gap_with_spin_orbit_eV": 2.48, "least_direct_gap_with_spin_orbit_eV": 2.81}, "ground_state": {"method": "r²SCAN+rVV10", "program": "dft", "energy_above_hull_meV_per_atom": 85, "band_gap_eV": 2.0, "band_gap_with_spin_orbit_eV": 1.95, "magnetic_order": "none"}, "notes_on_the_results": {"notes": ["The remaining notes are on the crystal's structure and ground state.", "The crystal lies 85 meV per atom above another structure of this formula, one from the Materials Project in space group P2_1/c, whose strongest bonds, judged by their lengths, form a three-dimensional network."]}, "run_times": {"this_property": ["HSE06 single point with band energies, 2 runs (6 atoms): 9 s (30 k-points, bands at 3 k-points) and 10 s (81 k-points, bands at 5 k-points) on 16 vCPUs (Intel Xeon).", "HSE06+SOC single point with band energies (6 atoms, 30 k-points, bands at 3 k-points): 56 s on 16 vCPUs (Intel Xeon).", "Together these used 20 vCPU-minutes."]}}